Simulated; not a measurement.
{"fragment": "O", "formula": "O", "covered_by": "CH2CHCH2*, 3 in the cell, or 2.7 a nm²", "face": "Mo(321)", "about": "Part of a network of reactions for the thermal atomic layer deposition of Mo on itself. The slab was cut from the crystal at rev-vdW-DF2's lattice (a = 3.149 Å), and is 8.2 Å thick, with its lowest 45% of atoms held. It has narrow (110) terraces, between close-packed steps. In rev-vdW-DF2's tests of this slab with Cl, CO and an adatom, a finer k-mesh than the energies' moved an energy of adsorption by up to 0.02 eV (0.9%), a wider cell (where the site was the same) by 0.010 eV (0.5%), and more held layers by 0.007 eV (0.4%), where the percentages are of those energies' mean size.", "method": "Plane-wave PAW DFT in our DFT code. rev-vdW-DF2 made the structures and vibrations, from starts that learned potentials proposed, and r²SCAN+rVV10, optB88-vdW and RPBE are single points on those structures. optB88-vdW is close kin to rev-vdW-DF2, so their agreement shows little. RPBE has no dispersion, so it binds large fragments too weakly, to the slab and to each other. A star marks what is adsorbed. Energies are electronic, with no zero-point energy unless they say so. PET-MAD ran with D3 dispersion. The slab is Mo66, with its lowest 30 atoms held, in a cell of 1.11 nm² by 25 Å, with a dipole correction. Its k-mesh is 2×2 shifted for structures and 3×3 for energies, which are extrapolated from a Gaussian smearing of 0.2 eV. Each energy had a search for lower electronic states. rev-vdW-DF2's also tested for a magnet, and the other methods have spin only where it found one. In a bond or a structure the slab's atoms are marked (s) and the layer's (l), and z is from the slab's highest atom under the layer alone. Atoms count as bonded within 1.22 times the sum of their covalent radii plus 0.1 Å, and hollows of different stacking aren't told apart. Wavenumbers are with the slab held still, so by the reduced mass the stretch of a bond to one of its atoms is too low, by up to about half where that atom is much the lighter. The layer is held still too, so the stretch of a heavy atom's bond to one of its light atoms can be several times too low. The layer's copies are spectators, and whatever the equation names is added to them. Every structure has that same count, which stay whole on the slab but are arranged anew, and its energy is taken against the layer alone, as its own search arranged it, which needn't be the lowest way. What is added can squeeze the spectators into the rest of a small cell, which can cost more than on a wide face at this coverage. Only a metal atom that is added, bare or in a complex, may bond to spectators, and not if one of its ligands is their like. Any other bond to one counts as another species, and so as another step. Whether such a layer would form, or last at a process's temperature, isn't tested here.", "the_layer_alone_in_rev-vdW-DF2": {"copies_by_their_bonds": {"C to 1 Mo; C to 2 Mo; C to 3 Mo; H to 1 Mo (×2)": 3}}, "known_errors": ["Against 9 binding energies of H, O and small molecules on Ru, Rh and Ir, derived from measurements, the mean absolute error was 0.33 eV (29% of the mean size) in rev-vdW-DF2, 0.49 (43%) in r²SCAN+rVV10, 0.33 (29%) in optB88-vdW and 0.29 (25%) in RPBE. In rev-vdW-DF2, all of them were too strong. RPBE's error is mostly that of NH₃ and two alkanes, which it binds too weakly or not at all. In rev-vdW-DF2, 7 differences between them of over 0.2 eV (0.61 on average) were 25% off, and 100% had the right sign. So rev-vdW-DF2 missed our pass mark (0.2 eV and 25%, with differences under 50% off and 85% right in sign). Trends between faces are barely tested. No measured case had a halogen, a precursor or a large ligand, or was on Mo or a compound.", "That check is of clean faces. Among spectators only two values were checked, water's binding among O on Ru and CO's barrier to burning among O on Rh (with 0.44 of a layer, against the measured 0.5), and the mean absolute error was 0.18 eV (20% of the mean size) in rev-vdW-DF2, 0.33 (37%) in r²SCAN+rVV10, 0.18 (21%) in optB88-vdW and 0.27 (30%) in RPBE. These are too few for a pass.", "A lower arrangement may exist. A fragment that is no step's reactant has seldom had such a start.", "Of 161 random states and tops on covered faces, a search twice as long from another seed found one lower by over 0.1 eV for 29 (18%), by 1.12 eV at most, and only a higher one for 25. It found one for 1 of the 2 that had none.", "In 14 random cases with no spin in the narrower cells, VASP's r²SCAN+rVV10 gave the saddles' heights over their two ends within 0.008 eV of this program's on average (1.0% of their mean size), and 0.04 eV at worst."], "search": "The learned potential PET-MAD relaxed 68 starts, and then 32 changes to the lowest. Some were set aside, as a spectator broke up (9 starts). Another learned potential relaxed the lowest again. DFT relaxed 5 of the proposed structures.", "reaction": "H2O(g) → O* + H2(g)", "its_energy_eV": {"covered": {"rev-vdW-DF2": -1.77, "r²SCAN+rVV10": -1.82, "optB88-vdW": -1.84, "RPBE": -1.25, "range": "0.59 eV, 35% of their mean size (0.07 eV without RPBE)", "signs": "agree"}, "clean": {"rev-vdW-DF2": -1.82, "r²SCAN+rVV10": -1.94, "optB88-vdW": -1.89, "RPBE": -1.43}}, "rise_from_the_clean_face_eV": {"rev-vdW-DF2": 0.05, "r²SCAN+rVV10": 0.13, "optB88-vdW": 0.05, "RPBE": 0.17, "range": "0.12 eV, of values near zero (0.08 eV without RPBE)", "signs": "agree"}, "in_rev-vdW-DF2": {"bonded": "O to 3 Mo", "bonded_on_the_clean_face": "O to 3 Mo", "bonds_to_the_slab_Å": {"O1–Mo(s)": [2.0, 2.05, 2.12]}, "bader_charge_e": -1.07, "work_function_eV": {"the_layer_alone": 3.6, "with_it": 3.65}, "wavenumbers_cm-1": "319 395 490", "to_the_nearest_spectators_Å": ["O1–C(l) 3.19", "O1–C(l) 3.34", "O1–C(l) 3.44"], "structure_Å": "O1 0.00 0.00 0.53; Mo(s) 0.23 0.66 -1.48; Mo(s) 0.32 -1.89 -0.04; Mo(s) -1.98 -0.13 0.03; C(l) -2.77 -0.63 2.00; C(l) 2.43 2.21 1.13; C(l) 1.12 -2.95 1.89"}, "run_times": ["a search for a fragment's layers with the learned potential PET-MAD (162 atoms): 6,556 s on 16 vCPUs (AMD EPYC).", "anneals by molecular dynamics, and relaxations with a learned potential, and not DFT (90 atoms): 117 s on one shared H100.", "relaxations with a learned potential, and not DFT, 2 runs (90 to 91 atoms): 1 s each on one shared H100.", "rev-vdW-DF2 relaxation of a slab in our DFT code, 9 runs (90 to 91 atoms): 73 to 466 s each on 16 vCPUs (AMD EPYC, Intel Xeon).", "rev-vdW-DF2 single point on a slab in our DFT code, with a search for lower electronic states, 4 runs (90 to 91 atoms): 73 to 850 s each on 16 vCPUs (AMD EPYC, Intel Xeon).", "a search for a fragment's poses with the learned potential PET-MAD (67 atoms): 57 s on 16 vCPUs (AMD EPYC).", "a search for a fragment's poses among spectators with the learned potential PET-MAD (91 atoms): 690 s on 16 vCPUs (Intel Xeon).", "r²SCAN+rVV10 single point on a slab in our DFT code, with a search for lower electronic states, 2 runs (90 to 91 atoms): 144 to 221 s each on 16 vCPUs (AMD EPYC, Intel Xeon).", "optB88-vdW single point on a slab in our DFT code, with a search for lower electronic states, 2 runs (90 to 91 atoms): 55 to 76 s each on 16 vCPUs (AMD EPYC).", "RPBE single point on a slab in our DFT code, with a search for lower electronic states, 2 runs (90 to 91 atoms): 47 to 53 s each on 16 vCPUs (AMD EPYC).", "rev-vdW-DF2 force constants of an adsorbate by finite differences in our DFT code (91 atoms): 180 s on 16 vCPUs (Intel Xeon)."]}